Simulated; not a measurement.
{"step": "MoCp(CO)2(NO)* → Mo(cyclo[CCHCHCHCH])(CO)2(NO)* + H*", "abbreviations": {"Cp": "cyclopentadienyl, C5H5"}, "face": "Mo(111)", "about": "Part of a network of reactions for the thermal atomic layer deposition of Mo on itself. The slab was cut from the crystal at rev-vdW-DF2's lattice (a = 3.149 Å), and is 9.7 Å thick, with its lowest 50% of atoms held. In rev-vdW-DF2 its surface energy is 8% above that of the lowest face that was tried, (110). In rev-vdW-DF2's tests of this slab with Cl, CO and an adatom, a finer k-mesh than the energies' moved an energy of adsorption by up to 0.03 eV (1.5%), a wider cell (where the site was the same) by 0.010 eV (0.6%), and more held layers by 0.06 eV (3.7%), where the percentages are of those energies' mean size.", "method": "Plane-wave PAW DFT in our DFT code. rev-vdW-DF2 made the structures and vibrations, from starts that learned potentials proposed, and r²SCAN+rVV10, optB88-vdW and RPBE are single points on those structures. optB88-vdW is close kin to rev-vdW-DF2, so their agreement shows little, and RPBE has no dispersion, so it binds large fragments too weakly. A star marks what is adsorbed. Each fragment is alone in its cell on a clean face, where a film that grows is crowded and rough. Energies are electronic, with no zero-point energy unless they say so. The slab is Mo108, with its lowest 54 atoms held, in a cell of 1.55 nm² by 27.5 Å, with a dipole correction. Its k-mesh is 2×2 shifted for structures and 2×2 shifted for energies, which are extrapolated from a Gaussian smearing of 0.2 eV. Each energy had a search for lower electronic states. rev-vdW-DF2's also tested for a magnet, and the other methods have spin only where it found one. Wavenumbers are with the slab held still, so by the reduced mass the stretch of a bond to one of its atoms is too low, by up to about half where that atom is much the lighter. Reactants and products are each at their lowest found, and apart, from runs that aren't among those timed here. For a metal complex that any cycle doses, a whole silane, H2, O2, O3 and N2O, that is only among the forms in which it lands from the gas. Free molecules and solids were relaxed in rev-vdW-DF2 too, in cells and meshes of their own, and each method has one cutoff for them and the slab. Atoms count as bonded within 1.22 times the sum of their covalent radii plus 0.1 Å, and hollows of different stacking aren't told apart.", "search": "The learned potential PET-MAD began 18 scans and 40 guesses with the bonds half made, and refined the lowest, which it also tried at 24 other places. Another learned potential climbed from 32 copies of the lowest tops. DFT tried 3 of the lowest paths, and a lower one may exist. Moves between sites and conformers are taken to be faster than the step. One calculator jumped between all these structures, which is the likely cause of any warning on its trajectory's energy.", "known_errors": ["Against 15 barriers of small molecules on Ru, Rh, Ir and NiAl, derived from measurements (three are those of functionals that match molecular beams, one of them RPBE), the mean absolute error was 0.41 eV (46% of the mean size) in rev-vdW-DF2, 0.50 (55%) in r²SCAN+rVV10, 0.35 (39%) in optB88-vdW and 0.16 (18%) in RPBE. On average rev-vdW-DF2 put the 7 from the gas 0.56 eV (77%) too low, the 5 splittings on the surface 0.29 eV (31%) too low and the 3 recombinations 0.28 eV (22%) too high. In rev-vdW-DF2, 29 differences between them of over 0.2 eV (0.87 on average) were 58% off, and 86% had the right sign. So rev-vdW-DF2 missed our pass mark (0.2 eV and 25%, with differences under 50% off and 85% right in sign). RPBE met it. Trends between faces are barely tested. No measured case had a halogen, a precursor or a large ligand, or was on Mo or a silicide.", "In all 26 whole reactions that were checked against tabulated enthalpies (of metal halides, carbonyls and RuO₄), all four methods put the way from the gaseous precursor to the film too far uphill, by a mean 1.6 to 1.9 eV a molecule (47% to 57% of the mean size). Their spread doesn't show this error, and how it's shared among the steps is unknown.", "A random 162 steps were searched again on PET-MAD alone, about three times as hard and from another seed. In rev-vdW-DF2 its top was over 0.1 eV lower (about 14% of a typical barrier) in 24, and that much higher in 11. Only 10 of the lower ones were converged saddles that lead to the products, and those were at most 0.5 eV lower.", "As a test of the program alone, VASP made r²SCAN+rVV10 single points on the same structures for 1099 steps of smaller fragments without spin. Its barriers differed from our DFT code's by a mean 0.004 eV (0.6% of their mean size), and by at most 0.03."], "outcome": "The top is a saddle that was converged on DFT's forces, with a negative curvature along its mode. DFT relaxations from its two sides gave the structures before and after it. Those could stop at 0.05 eV/Å, so either may be a shelf and no true minimum.", "top_above_the_reactants_eV": {"rev-vdW-DF2": 1.01, "r²SCAN+rVV10": 1.12, "optB88-vdW": 1.03, "RPBE": 0.99, "range": "0.13 eV, 13% of their mean size (0.11 eV without RPBE)"}, "top_above_the_free_molecule_eV": {"rev-vdW-DF2": -4.48, "r²SCAN+rVV10": -5.11, "optB88-vdW": -4.29, "RPBE": -1.67, "range": "3.44 eV, 88% of their mean size (0.82 eV without RPBE)", "signs": "agree"}, "reaction_energy_eV": {"rev-vdW-DF2": 0.32, "r²SCAN+rVV10": 0.39, "optB88-vdW": 0.35, "RPBE": 0.28, "range": "0.11 eV, 33% of their mean size (0.07 eV without RPBE)", "signs": "agree"}, "rates": {"about": "By transition-state theory, at kT/h over the highest in free energy of the top and the two sides, with no tunnelling, diffusion or count of equivalent paths. Where two fragments meet, a constant is per site, and is to be multiplied by both coverages. The adsorbate's atoms vibrate harmonically on a rigid slab, with imaginary modes and those under 50 cm⁻¹ raised to that, which understates the entropy of what is loosely bound.", "°C": [200, 300, 400], "forward": {"rev-vdW-DF2_zero_point_change_to_the_top_eV": -0.22, "rev-vdW-DF2_prefactor_over_the_top_at_300_°C_per_s": "2.4e+13", "log10_rate_constant_per_s": {"rev-vdW-DF2": [4.9, 6.5, 7.6], "r²SCAN+rVV10": [3.6, 5.4, 6.7], "optB88-vdW": [4.6, 6.3, 7.4], "RPBE": [5.1, 6.7, 7.8], "range": [1.5, 1.3, 1.1], "range_without_RPBE": [1.3, 1.1, 0.9]}}, "backward": {"rev-vdW-DF2_zero_point_change_to_the_top_eV": -0.13, "rev-vdW-DF2_prefactor_over_the_top_at_300_°C_per_s": "1.9e+14", "log10_rate_constant_per_s": {"rev-vdW-DF2": [8.1, 9.3, 10.2], "r²SCAN+rVV10": [7.7, 8.9, 9.8], "optB88-vdW": [8.2, 9.4, 10.3], "RPBE": [7.9, 9.2, 10.1], "range": [0.5, 0.5, 0.5], "range_without_RPBE": [0.5, 0.5, 0.5]}}, "from_the_gas": {"about": "Of an ideal gas that is trapped at every collision, and then either leaves or takes this step, on 15 sites a nm².", "collisions_per_site_and_s_at_10_Pa": [5100.0, 4700.0, 4300.0], "log10_chance_per_collision": {"rev-vdW-DF2": [0.0, 0.0, 0.0], "r²SCAN+rVV10": [0.0, 0.0, 0.0], "optB88-vdW": [0.0, 0.0, 0.0], "RPBE": [0.0, 0.0, 0.0], "range": [0.0, 0.0, 0.0], "range_without_RPBE": [0.0, 0.0, 0.0]}}}, "in_rev-vdW-DF2": {"apart": {"MoCp(CO)2(NO)*": "Mo to 6 Mo; C to 1 Mo (×6); O to 1 Mo; C to 2 Mo; O to 2 Mo (×2); N to 2 Mo", "Mo(cyclo[CCHCHCHCH])(CO)2(NO)*": "Mo to 4 Mo; C to 1 Mo; C to 4 Mo; O to 2 Mo (×2); C to 3 Mo; O to 1 Mo; N to 1 Mo", "H*": "H to 2 Mo"}, "along_the_path": {"before": {"eV_against_the_top_on_the_structures_mesh": -0.52, "parting_C4–H5_Å": 1.14, "bonded": "Mo to 7 Mo; C to 2 Mo (×3); C to 1 Mo (×3); O to 2 Mo (×2); N to 2 Mo"}, "top": {"eV_against_the_top_on_the_structures_mesh": 0.0, "parting_C4–H5_Å": 1.71, "bonded": "Mo to 7 Mo; C to 2 Mo (×3); C to 1 Mo (×3); O to 2 Mo (×2); N to 2 Mo"}, "after": {"eV_against_the_top_on_the_structures_mesh": -0.15, "parting_C4–H5_Å": 2.36, "bonded": "Mo to 7 Mo; C to 2 Mo (×3); C to 1 Mo (×3); O to 2 Mo (×2); N to 2 Mo"}}, "at_the_top": {"bonds_to_the_slab_Å": {"Mo1–Mo(s)": [2.84, 2.86, 2.89, 3.0, 3.09, 3.09, 3.26], "C2–Mo(s)": [2.37, 2.57], "C4–Mo(s)": [2.38, 2.42], "C6–Mo(s)": [2.38], "C10–Mo(s)": [2.29], "C12–Mo(s)": [2.49], "C14–Mo(s)": [2.08, 2.17], "O15–Mo(s)": [2.22, 2.28], "N16–Mo(s)": [2.03, 2.14], "O17–Mo(s)": [2.15, 2.25]}, "own_bonds_Å": {"Mo1–C4": 2.25, "C2–C4": 1.49, "Mo1–H5": 1.76, "C4–C6": 1.46, "C6–C8": 1.42, "C2–C10": 1.47, "C8–C10": 1.41, "Mo1–C12": 2.0, "C12–O13": 1.17, "Mo1–C14": 2.23, "C14–O15": 1.3, "Mo1–N16": 2.1, "N16–O17": 1.43}, "bader_charge_e": -2.96, "bader_charges_e": {"Mo1": 1.05, "C2": -0.25, "C4": -0.43, "C6": -0.18, "C8": -0.03, "C10": -0.23, "C12": 0.67, "O13": -1.1, "C14": 0.02, "O15": -1.13, "N16": -0.67, "O17": -0.7}, "work_function_eV": {"clean": 4.27, "with_it": 4.45}, "d_band_centre_of_the_bonded_atoms_when_clean_eV": -0.15, "largest_move_of_a_slab_atom_Å": 0.26, "wavenumbers_cm-1": "728i 55 77 88 129 131 152 179 199 202 227 242 266 284 295 315 325 342 385 394 439 447 463 506 539 563 567 595 618 676 690 752 782 801 841 950 967 1035 1048 1087 1152 1217 1248 1340 1378 1704 1846 2910 3021 3029 3112", "structure_Å": "Mo1 0.00 0.00 1.22; C2 0.52 3.28 1.68; H3 1.59 3.11 1.89; C4 -0.45 2.15 1.72; H5 -0.12 0.84 2.77; C6 -1.69 2.73 2.22; H7 -2.52 2.15 2.64; C8 -1.49 4.09 2.52; H9 -2.23 4.75 2.98; C10 -0.15 4.46 2.26; H11 0.37 5.30 2.73; C12 -0.19 -1.66 2.32; O13 -0.38 -2.56 3.05; C14 -2.22 -0.26 1.30; O15 -3.01 -1.29 1.43; N16 2.10 -0.16 1.26; O17 2.89 -1.34 1.40; Mo(s) 0.01 0.16 -1.61; Mo(s) 0.07 2.71 -0.58; Mo(s) 2.19 -1.16 -0.63; Mo(s) -2.15 -1.16 -0.67; Mo(s) -2.21 1.53 0.23; Mo(s) 0.03 -2.63 0.04; Mo(s) 2.36 1.50 0.12; Mo(s) 0.03 5.27 0.13; Mo(s) -4.41 -2.37 0.09; Mo(s) 4.44 -2.33 0.10"}}, "notes": ["Whatever has over nine atoms other than H is in a wider cell than the rest. Each energy is taken against its own cell's clean slab."], "doubts": ["Some of these results are doubtful; see the notes after them."], "notes_on_the_results": {"doubts": ["MoCp(CO)2(NO)* has a ring that lies on the slab, and holds its Mo by only one carbon, so it's well on the way to splitting.", "On PET-MAD the molecule broke as it landed in 14 of 112 tries, so it probably also has a faster way to split than this one."]}, "run_times": ["a search for a fragment's poses with the learned potential PET-MAD (125 atoms): 3,898 s on 16 vCPUs (Intel Xeon).", "a search for a step's saddles with the learned potential PET-MAD (125 atoms): 3,419 s on 16 vCPUs (Intel Xeon).", "rev-vdW-DF2 search for a saddle and its ends in our DFT code, with the learned potential PET-MAD choosing the steps, 2 runs (125 atoms): 1,001 to 3,228 s each on 16 vCPUs (AMD EPYC).", "rev-vdW-DF2 relaxation of a slab in our DFT code (108 atoms): 110 s on 16 vCPUs (AMD EPYC).", "rev-vdW-DF2 single point on a slab in our DFT code, with a search for lower electronic states, 3 runs (108 to 125 atoms): 54 to 955 s each on 16 vCPUs (AMD EPYC, Intel Xeon).", "r²SCAN+rVV10 single point on a slab in our DFT code, with a search for lower electronic states, 2 runs (108 to 125 atoms): 330 to 331 s each on 16 vCPUs (AMD EPYC, Intel Xeon).", "optB88-vdW single point on a slab in our DFT code, with a search for lower electronic states, 2 runs (108 to 125 atoms): 64 to 87 s each on 16 vCPUs (AMD EPYC).", "RPBE single point on a slab in our DFT code, with a search for lower electronic states, 2 runs (108 to 125 atoms): 67 to 70 s each on 16 vCPUs (AMD EPYC).", "searches for saddles and their ends with a learned potential, and not DFT (125 atoms): 23 s on one shared H100.", "rev-vdW-DF2 force constants of an adsorbate by finite differences in our DFT code, 3 runs (125 atoms): 1,716 to 2,988 s each on 16 vCPUs (AMD EPYC, Intel Xeon)."]}